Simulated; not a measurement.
{"formula": "Na2PbHgCl6", "space_group": "R3", "property": "electric field gradients and quadrupole couplings", "method": {"name": "r²SCAN+rVV10", "program": "dft", "known_error": "These runs use's own PAW data, which differ from the ground state's."}, "notes": ["The gradients are for atoms at rest. Vzz is the tensor's principal value of largest size. A coupling is the size of eQVzz/h, for the isotope's tabulated quadrupole moment Q (Stone, IAEA, INDC(NDS)-0833, 2021). A site's number counts its element's sites in the structure's order.", "Spin–orbit coupling is left out, which can move the gradients at and beside Pb and Hg. In our tests it moved some heavy elements' by next to nothing, and Bi's in Bi₂Se₃ by over half.", "We haven't compared a gradient at Pb and Hg with measurement, so the known error doesn't cover it.", "The remaining notes are on the crystal's structure and ground state.", "Without spin–orbit coupling, the gap in r²SCAN+rVV10 of a halide of Tl or Pb is typically about 10% too narrow.", "With spin–orbit coupling a gap in r²SCAN+rVV10 is usually too narrow, so it needn't be nearer the real one than the gap without."], "values": {"sites": {"Na1": {"Vzz_1e21_V_per_m2": 0.28, "asymmetry": 0.0, "isotope": "23Na", "quadrupole_coupling_size_MHz": 0.705, "highest_NQR_line_MHz": 0.352}, "Na2": {"Vzz_1e21_V_per_m2": 0.039, "asymmetry": 0.0, "isotope": "23Na", "quadrupole_coupling_size_MHz": 0.099, "highest_NQR_line_MHz": 0.049}, "Pb": {"Vzz_1e21_V_per_m2": 5.35, "asymmetry": 0.0}, "Hg": {"Vzz_1e21_V_per_m2": 3.1, "asymmetry": 0.0, "Vzz_axis": "along c", "isotope": "201Hg", "quadrupole_coupling_size_MHz": 29.0, "highest_NQR_line_MHz": 14.5}, "Cl1": {"Vzz_1e21_V_per_m2": 7.79, "asymmetry": 0.32, "isotope": "35Cl", "quadrupole_coupling_size_MHz": 15.4, "highest_NQR_line_MHz": 7.82}, "Cl2": {"Vzz_1e21_V_per_m2": 11.0, "asymmetry": 0.27, "isotope": "35Cl", "quadrupole_coupling_size_MHz": 21.7, "highest_NQR_line_MHz": 11.0}}}, "structure": {"cell": {"a": 6.968, "c": 18.745}, "sites": [["Na", "3a", 0, 0, 0], ["Na", "3a", 0, 0, 0.4965], ["Pb", "3a", 0, 0, 0.1998], ["Hg", "3a", 0, 0, 0.6969], ["Cl", "9b", 0.0144, 0.7112, 0.5991], ["Cl", "9b", 0.0215, 0.345, 0.7614]], "relaxed_in": "r²SCAN+rVV10", "starting_structure": "a calculated one from the Alexandria database"}, "ground_state": {"method": "r²SCAN+rVV10", "program": "dft", "energy_above_hull_meV_per_atom": 44, "magnetic_order": "none"}, "run_times": {"this_property": ["r²SCAN+rVV10 single point with electric field gradients (10 atoms, 162 k-points): 17 s on 4 vCPUs (Intel Xeon)."]}}